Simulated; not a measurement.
{"formula": "Li2HgZnCl6", "space_group": "R3", "property": "spin–orbit splittings at the band edges", "method": {"name": "r²SCAN with spin–orbit coupling", "program": "dft", "known_error": "In our tests on 11 semiconductors with no atom heavier than tellurium, r²SCAN's split-off energies were typically 5% under the measured ones (in Carrier and Wei, arXiv:cond-mat/0403409), while its gaps are usually too narrow, and its spin splittings have had only one test against measurement (Sakano et al., arXiv:1205.3005)."}, "notes": ["The bands, and so the gap, were made self-consistent with spin–orbit coupling, with no atom moved.", "Coordinates of k are in the reciprocal axes of the conventional cell.", "The remaining notes are on the crystal's structure and ground state.", "The gap of a halide in r²SCAN is typically 25 to 35% too narrow, by our tests."], "caution": "The crystal's structure or ground state is in some doubt; see the notes after the results.", "structure": {"cell": {"a": 6.417, "c": 17.436}, "sites": [["Li", "3a", 0, 0, 0], ["Li", "3a", 0, 0, 0.4891], ["Hg", "3a", 0, 0, 0.2018], ["Zn", "3a", 0, 0, 0.6924], ["Cl", "9b", 0.0146, 0.3381, 0.7541], ["Cl", "9b", 0.0223, 0.7113, 0.5923]], "relaxed_in": "r²SCAN", "starting_structure": "a calculated one from the Alexandria database"}, "values": {"r²SCAN_gap_without_the_coupling_eV": 2.77, "r²SCAN_gap_with_the_coupling_eV": 2.74, "valence_top_at": "near k = (0, 0, 0.38)", "conduction_bottom_at": "Γ", "valence_spin_splitting_meV": 7, "conduction_spin_splitting_meV": 0, "conduction_spin_splitting_coefficient_α_eV_Å": "under 0.05"}, "ground_state": {"method": "r²SCAN", "program": "dft", "energy_above_hull_meV_per_atom": 51, "magnetic_order": "none"}, "notes_on_the_results": {"notes": ["Without the coupling, neither edge is a threefold level that lies clear of the other bands, so no split-off energy is given.", "Spins at the valence edge: the band's two branches lie 7.4 meV apart. The edge lies 0.135 Å⁻¹ from Γ, where time reversal makes them meet, and 15 meV higher than the band there. That is more than the splitting, so the edge has been moved by something else, and no linear coefficient describes it. Close to Γ the band's branches part by 2αk, with α of 0.17 eV Å along [0 0 1] and next to nothing across it, which doesn't count as the edge's.", "Spins at the conduction edge: the band's two branches lie within 1 meV of each other. Near Γ they have no splitting that is linear in k, or one with a coefficient under 0.05 eV Å. The fit gives about 0.014, which is too small to be resolved here.", "The remaining notes are on the crystal's structure and ground state.", "Started from a learned potential's guess instead, DFT relaxes the crystal into another form, with space group R3 and 21.46 Å³ per atom, which is 7 meV per atom lower, and which the energy above the hull doesn't count."]}, "run_times": {"this_property": ["r²SCAN+SOC single point with band energies (10 atoms, 4×4×4 k-mesh, with a search for the band edges over many further k-points): 23 s on 16 vCPUs (Intel Xeon)."]}}